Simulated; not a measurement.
{"formula": "Au2InTe3", "space_group": "Cc", "property": "lattice thermal conductivity", "of": {"temperature_K": 300}, "method": {"name": "the phonons' Boltzmann equation with three-phonon, four-phonon and isotope scattering but none by electrons, and wave-like tunnelling between branches, on forces from r²SCAN+rVV10", "program": "The DFT code, phono3py 4.13 and FourPhonon 1.3, with our own scripts for the force constants", "known_error": "In our test on six metals, against the lattice's part in published calculations that have the electrons' scattering, three came within 15% and three were about 2 to 4 times too high, and four carbides and nitrides that we checked for their high values were 4 to 9 times too high."}, "notes": ["The crystal is taken as perfectly ordered, and any mixing of its elements on one kind of site, as in a solid solution, would usually lower the conductivity, and greatly if their masses differ widely.", "The conductivity is a mean over directions, for the perfect lattice as it is at 0 K, whether or not that survives to this temperature.", "The force constants were fitted to the forces in 142 randomly displaced supercells, without the long-range forces of Born charges, which need a gap.", "The strongest bonds set the cubic forces' share, which says little of a loosely held atom.", "The carriers' medians are weighted by the heat that each mode carries, and that of the free path needn't be the product of the other two. These medians follow whichever modes still carry the heat, so more scattering can raise them.", "Branches are counted from the lowest at each wavevector.", "The phonons' mesh has 810 wavevectors, and a listed mode's share of the heat is that of all its equivalent wavevectors together. The modes nearest Γ also stand for the longer waves that the mesh misses, so their shares, and those of the lowest frequencies, depend on the mesh. The four-phonon rates are sampled at random, so the lifetime and share of a mode that is scattered mostly that way can be far off.", "Tunnelling between branches is in the conductivity, and is left out of the shares of the heat and of the medians.", "An element's sites are numbered in the order in which the structure lists them.", "The heat capacity and the diffusivity too are the vibrations' alone.", "The supercells' electrons are smeared by 0.2 eV, which weakens any anomaly that comes from the Fermi surface.", "Wavevectors q are in the reciprocal axes of the conventional cell.", "The values leave out spin–orbit coupling."], "caution": "Some of these results are doubtful; see the notes after them.", "values": {"conductivity_W_per_m_K": 0.89, "conductivity_by_axis_W_per_m_K": {"a": 0.95, "b": 0.83, "c": 0.92}, "principal_conductivities_W_per_m_K": [0.83, 0.9, 0.96], "isotopically_pure_conductivity_W_per_m_K": 0.9, "conductivity_in_100_nm_grains_W_per_m_K": 0.57, "conductivity_by_axis_within_one_100_nm_grain_W_per_m_K": {"a": 0.57, "b": 0.54, "c": 0.62}, "frequency_below_which_heat_is_carried_in_100_nm_grains_cm-1": {"50%": 18, "90%": 60}, "percent_of_heat_by_the_lowest_three_branches_in_100_nm_grains": 64, "lattice_thermal_diffusivity_mm2_per_s": 0.7, "isochoric_heat_capacity_MJ_per_m3_K": 1.28, "heat_carriers": {"median_free_path_nm": 54, "median_speed_km_per_s": 1.3, "median_lifetime_ps": 40, "percent_of_heat_capacity_that_carries_half_the_heat": 0.46}, "frequency_below_which_heat_is_carried_cm-1": {"50%": 15, "90%": 48}, "percent_of_heat_by_frequency_cm-1": {"0 to 10": 25, "10 to 20": 46, "20 to 30": 12, "30 to 40": 5, "40 to 50": 3, "50 to 60": 3, "60 to 70": 3, "over 70": 3}, "percent_of_heat_by_branch": {"1": 41, "2": 29, "3": 7, "4": 3, "5": 1, "6": 2, "7 to 36": 17}, "modes_that_carry_the_most_heat": [{"branch": 1, "at": "q = (0, 1/5, 1/9)", "equivalent_wavevectors": 4, "frequency_cm-1": 8, "speed_km_per_s": 1.6, "lifetime_ps": 130, "percent_of_heat": 3.7}, {"branch": 1, "at": "q = (1/9, 1/5, 0)", "equivalent_wavevectors": 4, "frequency_cm-1": 8, "speed_km_per_s": 1.5, "lifetime_ps": 110, "percent_of_heat": 2.8}, {"branch": 2, "at": "q = (0, 0, 1/9)", "equivalent_wavevectors": 2, "frequency_cm-1": 6, "speed_km_per_s": 1.4, "lifetime_ps": 240, "percent_of_heat": 2.8}, {"branch": 2, "at": "q = (0, 1/5, 0)", "equivalent_wavevectors": 2, "frequency_cm-1": 7, "speed_km_per_s": 1.4, "lifetime_ps": 160, "percent_of_heat": 2.1}, {"branch": 1, "at": "q = (1/9, 0, 0)", "equivalent_wavevectors": 2, "frequency_cm-1": 6, "speed_km_per_s": 1.2, "lifetime_ps": 250, "percent_of_heat": 2.0}, {"branch": 3, "at": "q = (0, 1/5, 0)", "equivalent_wavevectors": 2, "frequency_cm-1": 15, "speed_km_per_s": 3.0, "lifetime_ps": 37, "percent_of_heat": 2.0}, {"branch": 3, "at": "q = (1/9, 0, 0)", "equivalent_wavevectors": 2, "frequency_cm-1": 16, "speed_km_per_s": 3.1, "lifetime_ps": 34, "percent_of_heat": 2.0}, {"branch": 2, "at": "q = (0, 1/5, 1/9)", "equivalent_wavevectors": 4, "frequency_cm-1": 10, "speed_km_per_s": 1.4, "lifetime_ps": 96, "percent_of_heat": 1.9}], "heat_capacity_weighted_anharmonic_linewidth_percent_of_frequency": 3.8, "that_linewidth_without_four_phonon_scattering_percent": 2.1, "cubic_forces_at_classical_thermal_displacements_percent_of_harmonic": 26, "four_phonon_percent_of_heat_carrying_phonons_scattering": 35, "tunnelling_percent_of_conductivity": 9}, "structure": {"cell": {"a": 7.762, "b": 13.403, "c": 7.712, "beta": 109.47}, "sites": [["Au", "4a", 0, 0.0811, 0], ["Au", "4a", 0.0179, 0.2536, 0.5054], ["In", "4a", 0.0226, 0.4125, 0.0177], ["Te", "4a", 0.3776, 0.0865, 0.1275], ["Te", "4a", 0.3848, 0.2586, 0.6372], ["Te", "4a", 0.4053, 0.4134, 0.1338]], "relaxed_in": "r²SCAN+rVV10", "starting_structure": "a calculated one from the Alexandria database"}, "ground_state": {"method": "r²SCAN+rVV10", "program": "dft", "energy_above_hull_meV_per_atom": 71, "magnetic_order": "none"}, "notes_on_the_results": {"notes": ["Its phonons live so long that scattering by electrons, which is left out, may well dominate. So the conductivity may be several times too high, and fall too fast with temperature.", "The direction of the lowest principal value lies along b.", "In r²SCAN+rVV10 the crystal has no gap, or one of under 0.1 eV. Heat that electrons carry, which is most of a good metal's, is left out, and so is their scattering of phonons. In our test, InAs, InSb and black phosphorus, whose calculated gaps are under 0.1 eV, came within 13% of their measured conductivities. Cu, TiC and θ-TaN came within 15% of the lattice's part in published calculations that have that scattering, but W was 4 times as high. Al was about 2 to 3.5 times as high as published even without it. TiN, HfN, TaC and NbC, which were checked for their high values, were 4 to 9 times as high as published lattice parts.", "The conductivity would be 90% higher without four-phonon scattering, and unchanged in the relaxation-time approximation. The rise without four-phonon scattering is more than those collisions' share suggests, partly since it rests on modes with little other scattering, which are sampled coarsely.", "Our own correction for the longest sound waves, which phono3py's mesh samples poorly, gives 14% of the conductivity.", "The grains' walls are taken to scatter every phonon. The conductivity in grains includes 0.08 W/(m K) of tunnelling, which was calculated again with the walls' scattering added to the modes' widths. The values by axis within one grain include tunnelling.", "Tunnelling isn't calculated again for the mean values without four-phonon scattering and with one isotope of each element, but is held at 0.08 W/(m K).", "By the fitted force constants, the lowest optical mode at Γ is 19 cm⁻¹, moving the atoms mostly along a, with 73% of its kinetic energy on Au (48% on Au1 and 25% on Au2) and 25% on Te (14% on Te1); and the lowest mode of the waves that double the cell, at q = (0, 0, 1/2), is 18 cm⁻¹, with 61% of its kinetic energy on Au (32% on Au1 and 29% on Au2) and 33% on Te (13% on Te1 and 11% on Te3). Under 40 cm⁻¹ the fit can be off by tens of cm⁻¹, and can hide a weak instability. A mode can be low because its atoms are heavy, so these shares needn't show which atom is held most loosely.", "A separate calculation of its harmonic spectrum, by frozen waves, found no imaginary mode at its own wavevectors."]}, "run_times": {"this_property": ["Drawing of randomly displaced supercells: 1 s on 4 vCPUs (AMD EPYC).", "r²SCAN+rVV10 single point, 146 runs: from 29 s (36 atoms, 18 k-points) to 3.8 min (48 atoms, 24 k-points) on 16 vCPUs (Intel Xeon), summing to 3.6 h.", "phono3py and FourPhonon, phonon Boltzmann transport with three-phonon scattering and randomly sampled four-phonon processes, after a fit of force constants to given forces (12 atoms, 810 three-phonon q-points): 9.4 min on 16 vCPUs (AMD EPYC).", "Together these used 60 vCPU-hours."]}}